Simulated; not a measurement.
{"series": "A free film of HfO2, 6 layers of cations thick, with 4 in each, at its crystal's own lattice, doped with 1 × (1 Si for Hf) in the cell", "what_changes": "the phase and its face", "about": "These values are gathered from the members' own records, and the series may have further members that aren't given here. A pair of members is compared in the methods that have both. The methods disagree on it if two put it in opposite orders, each by more than any stated margin, and it's otherwise too close to tell if one is within that margin. Signs are counted likewise. A percentage is null where the mean size is within the margin. Agreement between methods doesn't show that they're right.", "quantities": [{"quantity": "the segregation energy from the middle to the top layer, in eV for each atom of the first-named dopant", "methods_and_checks": ["Single points, in VASP unless another code is named, on r²SCAN+rVV10 structures that the learned potential PET-MAD searched, at 0 K with static nuclei. One-shot HSE06 is HSE06's energy and levels on r²SCAN+rVV10's orbitals, without self-consistency. Each member is in the lowest form that was found to keep its phase and its dopants' depth, and their sites in those needn't be alike. r²SCAN+rVV10's segregation energies, against 4 estimated from annealed surfaces (Y in ZrO2 and Al2O3, Ca in MgO and Mg in Al2O3): 143% off on average (our mark is 50%), and 3 are too large in size; 4 of 4 have the right sign. This missed our marks. Their trends across dopants, and the solution energies, are unchecked. A search with twice the effort, from another seed, found a lower form, by over 0.05 eV a cell, in 3 of 35 of the dopants' depths that keep their phase. The largest gain was 1.05 eV a cell, or 70% of their mean solution energy."], "members": [{"member": "antipolar orthorhombic (Pbca), (001)", "note": "Its record lists doubts. Both faces are grooved, as each outer plane has only half of its cations, in ridges. The layers here are equal groups of cations in order of height, so the top one is the ridge and half of the plane under it, and the second has the rest of that plane and half of the next. The middle has that one's other half, so a dopant there can lie as near a face as one in the second layer. Depths count from halfway up the ridge.", "r²SCAN+rVV10": -2.612, "r²SCAN": -2.417, "PBEsol": -2.352, "LDA": -2.669, "one-shot HSE06": -2.308}, {"member": "monoclinic (P2₁/c), (-111)", "r²SCAN+rVV10": -1.114, "r²SCAN": -1.147, "PBEsol": -0.885, "LDA": -0.819, "one-shot HSE06": -1.224}, {"member": "monoclinic (P2₁/c), (001)", "note": "Its record lists doubts.", "r²SCAN+rVV10": -2.547, "r²SCAN": -2.528, "PBEsol": -2.37, "LDA": -2.534, "one-shot HSE06": -2.626}, {"member": "monoclinic (P2₁/c), (111)", "r²SCAN+rVV10": -1.802, "r²SCAN": -1.814, "PBEsol": -1.553, "LDA": -1.616, "one-shot HSE06": -1.871}, {"member": "polar orthorhombic (Pca2₁), (001), with 2 × (OH⁻ added on the polarisation's positive face and H⁺ added on its negative one)", "note": "Its top is the polarisation's negative face.", "r²SCAN+rVV10": -2.314, "r²SCAN": -2.265, "PBEsol": -2.202, "LDA": -2.355, "one-shot HSE06": -2.366}, {"member": "polar orthorhombic (Pca2₁), (010)", "note": "Its record lists doubts.", "r²SCAN+rVV10": -1.371, "r²SCAN": -1.389, "PBEsol": -1.249, "LDA": -1.284, "one-shot HSE06": -1.497}, {"member": "polar orthorhombic (Pca2₁), (100)", "note": "The film leaves its phase with the dopants in the middle, so no value here counts from that. The undoped film may have such a lower form too, whether or not its own record has found one, so this doesn't show that the dopants cause it."}, {"member": "polar orthorhombic (Pca2₁), (111), with 1 × (OH⁻ added on the polarisation's positive face and H⁺ added on its negative one)", "note": "Its record lists doubts. Its top is the polarisation's negative face.", "r²SCAN+rVV10": -1.348, "r²SCAN": -1.33, "PBEsol": -1.229, "LDA": -1.327, "one-shot HSE06": -1.356}, {"member": "tetragonal (P4₂/nmc), (101)", "note": "Its record lists doubts.", "r²SCAN+rVV10": -0.116, "r²SCAN": -0.24, "PBEsol": -0.132, "LDA": 0.026, "one-shot HSE06": -0.451}], "agreement": {"margin": 0.03, "all methods": {"on_each_member's_sign": {"agree": 7, "disagree": 0, "too_close_to_tell": 1}, "on_each_pair's_order": {"agree": 25, "disagree": 3}}, "r²SCAN against r²SCAN+rVV10": {"on_each_member's_sign": {"agree": 8, "disagree": 0}, "on_each_pair's_order": {"agree": 26, "disagree": 1, "too_close_to_tell": 1}, "mean_difference": 0.0118, "mean_absolute_difference_as_percent_of_the_mean_size": 3.5, "mean_absolute_difference_in_changes_between_members_as_percent_of_their_mean_size": 10.0}, "PBEsol against r²SCAN+rVV10": {"on_each_member's_sign": {"agree": 8, "disagree": 0}, "on_each_pair's_order": {"agree": 26, "disagree": 0, "too_close_to_tell": 2}, "mean_difference": 0.157, "mean_absolute_difference_as_percent_of_the_mean_size": 9.7, "mean_absolute_difference_in_changes_between_members_as_percent_of_their_mean_size": 10.7}, "LDA against r²SCAN+rVV10": {"on_each_member's_sign": {"agree": 7, "disagree": 0, "too_close_to_tell": 1}, "on_each_pair's_order": {"agree": 27, "disagree": 0, "too_close_to_tell": 1}, "mean_difference": 0.0808, "mean_absolute_difference_as_percent_of_the_mean_size": 6.4, "mean_absolute_difference_in_changes_between_members_as_percent_of_their_mean_size": 14.5}, "one-shot HSE06 against r²SCAN+rVV10": {"on_each_member's_sign": {"agree": 8, "disagree": 0}, "on_each_pair's_order": {"agree": 25, "disagree": 2, "too_close_to_tell": 1}, "mean_difference": -0.0594, "mean_absolute_difference_as_percent_of_the_mean_size": 8.2, "mean_absolute_difference_in_changes_between_members_as_percent_of_their_mean_size": 18.8}}}, {"quantity": "the segregation energy from the middle to the second layer, in eV for each atom of the first-named dopant", "methods_and_checks": ["Single points, in VASP unless another code is named, on r²SCAN+rVV10 structures that the learned potential PET-MAD searched, at 0 K with static nuclei. One-shot HSE06 is HSE06's energy and levels on r²SCAN+rVV10's orbitals, without self-consistency. Each member is in the lowest form that was found to keep its phase and its dopants' depth, and their sites in those needn't be alike. r²SCAN+rVV10's segregation energies, against 4 estimated from annealed surfaces (Y in ZrO2 and Al2O3, Ca in MgO and Mg in Al2O3): 143% off on average (our mark is 50%), and 3 are too large in size; 4 of 4 have the right sign. This missed our marks. Their trends across dopants, and the solution energies, are unchecked. A search with twice the effort, from another seed, found a lower form, by over 0.05 eV a cell, in 3 of 35 of the dopants' depths that keep their phase. The largest gain was 1.05 eV a cell, or 70% of their mean solution energy."], "members": [{"member": "antipolar orthorhombic (Pbca), (001)", "note": "Its record lists doubts. Both faces are grooved, as each outer plane has only half of its cations, in ridges. The layers here are equal groups of cations in order of height, so the top one is the ridge and half of the plane under it, and the second has the rest of that plane and half of the next. The middle has that one's other half, so a dopant there can lie as near a face as one in the second layer. Depths count from halfway up the ridge.", "r²SCAN+rVV10": -1.604, "r²SCAN": -1.418, "PBEsol": -1.541, "LDA": -1.841, "one-shot HSE06": -1.386}, {"member": "monoclinic (P2₁/c), (-111)", "r²SCAN+rVV10": -0.103, "r²SCAN": -0.095, "PBEsol": -0.051, "LDA": -0.079, "one-shot HSE06": -0.077}, {"member": "monoclinic (P2₁/c), (001)", "note": "Its record lists doubts.", "r²SCAN+rVV10": -0.786, "r²SCAN": -0.758, "PBEsol": -0.645, "LDA": -0.677, "one-shot HSE06": -0.787}, {"member": "monoclinic (P2₁/c), (111)", "r²SCAN+rVV10": -0.64, "r²SCAN": -0.679, "PBEsol": -0.435, "LDA": -0.493, "one-shot HSE06": -0.771}, {"member": "polar orthorhombic (Pca2₁), (010)", "note": "Its record lists doubts.", "r²SCAN+rVV10": -1.246, "r²SCAN": -1.236, "PBEsol": -1.205, "LDA": -1.278, "one-shot HSE06": -1.255}, {"member": "polar orthorhombic (Pca2₁), (100)", "note": "The film leaves its phase with the dopants in the middle, so no value here counts from that. The undoped film may have such a lower form too, whether or not its own record has found one, so this doesn't show that the dopants cause it."}, {"member": "tetragonal (P4₂/nmc), (101)", "note": "Its record lists doubts.", "r²SCAN+rVV10": -0.106, "r²SCAN": -0.159, "PBEsol": -0.12, "LDA": -0.068, "one-shot HSE06": -0.247}], "agreement": {"margin": 0.03, "all methods": {"on_each_member's_sign": {"agree": 6, "disagree": 0}, "on_each_pair's_order": {"agree": 13, "disagree": 0, "too_close_to_tell": 2}}, "r²SCAN against r²SCAN+rVV10": {"on_each_member's_sign": {"agree": 6, "disagree": 0}, "on_each_pair's_order": {"agree": 14, "disagree": 0, "too_close_to_tell": 1}, "mean_difference": 0.0233, "mean_absolute_difference_as_percent_of_the_mean_size": 7.2, "mean_absolute_difference_in_changes_between_members_as_percent_of_their_mean_size": 12.6}, "PBEsol against r²SCAN+rVV10": {"on_each_member's_sign": {"agree": 6, "disagree": 0}, "on_each_pair's_order": {"agree": 14, "disagree": 0, "too_close_to_tell": 1}, "mean_difference": 0.0813, "mean_absolute_difference_as_percent_of_the_mean_size": 11.5, "mean_absolute_difference_in_changes_between_members_as_percent_of_their_mean_size": 12.7}, "LDA against r²SCAN+rVV10": {"on_each_member's_sign": {"agree": 6, "disagree": 0}, "on_each_pair's_order": {"agree": 14, "disagree": 0, "too_close_to_tell": 1}, "mean_difference": 0.00817, "mean_absolute_difference_as_percent_of_the_mean_size": 13.1, "mean_absolute_difference_in_changes_between_members_as_percent_of_their_mean_size": 21.3}, "one-shot HSE06 against r²SCAN+rVV10": {"on_each_member's_sign": {"agree": 6, "disagree": 0}, "on_each_pair's_order": {"agree": 13, "disagree": 0, "too_close_to_tell": 2}, "mean_difference": -0.00633, "mean_absolute_difference_as_percent_of_the_mean_size": 11.7, "mean_absolute_difference_in_changes_between_members_as_percent_of_their_mean_size": 20.5}}}, {"quantity": "the segregation energy from the second to the top layer, in eV for each atom of the first-named dopant", "methods_and_checks": ["Single points, in VASP unless another code is named, on r²SCAN+rVV10 structures that the learned potential PET-MAD searched, at 0 K with static nuclei. One-shot HSE06 is HSE06's energy and levels on r²SCAN+rVV10's orbitals, without self-consistency. Each member is in the lowest form that was found to keep its phase and its dopants' depth, and their sites in those needn't be alike. r²SCAN+rVV10's segregation energies, against 4 estimated from annealed surfaces (Y in ZrO2 and Al2O3, Ca in MgO and Mg in Al2O3): 143% off on average (our mark is 50%), and 3 are too large in size; 4 of 4 have the right sign. This missed our marks. Their trends across dopants, and the solution energies, are unchecked. A search with twice the effort, from another seed, found a lower form, by over 0.05 eV a cell, in 3 of 35 of the dopants' depths that keep their phase. The largest gain was 1.05 eV a cell, or 70% of their mean solution energy."], "members": [{"member": "antipolar orthorhombic (Pbca), (001)", "note": "Its record lists doubts. Both faces are grooved, as each outer plane has only half of its cations, in ridges. The layers here are equal groups of cations in order of height, so the top one is the ridge and half of the plane under it, and the second has the rest of that plane and half of the next. The middle has that one's other half, so a dopant there can lie as near a face as one in the second layer. Depths count from halfway up the ridge.", "r²SCAN+rVV10": -1.008, "r²SCAN": -1.0, "PBEsol": -0.811, "LDA": -0.827, "one-shot HSE06": -0.922}, {"member": "monoclinic (P2₁/c), (-111)", "r²SCAN+rVV10": -1.011, "r²SCAN": -1.052, "PBEsol": -0.834, "LDA": -0.74, "one-shot HSE06": -1.147}, {"member": "monoclinic (P2₁/c), (001)", "note": "Its record lists doubts.", "r²SCAN+rVV10": -1.762, "r²SCAN": -1.77, "PBEsol": -1.725, "LDA": -1.857, "one-shot HSE06": -1.838}, {"member": "monoclinic (P2₁/c), (111)", "r²SCAN+rVV10": -1.163, "r²SCAN": -1.136, "PBEsol": -1.118, "LDA": -1.123, "one-shot HSE06": -1.099}, {"member": "polar orthorhombic (Pca2₁), (010)", "note": "Its record lists doubts.", "r²SCAN+rVV10": -0.126, "r²SCAN": -0.152, "PBEsol": -0.045, "LDA": -0.007, "one-shot HSE06": -0.242}, {"member": "polar orthorhombic (Pca2₁), (100)", "note": "The film leaves its phase with the dopants in the middle, so no value here counts from that. The undoped film may have such a lower form too, whether or not its own record has found one, so this doesn't show that the dopants cause it.", "r²SCAN+rVV10": -0.437, "r²SCAN": -0.368, "PBEsol": -0.334, "LDA": -0.333, "one-shot HSE06": -0.278}, {"member": "tetragonal (P4₂/nmc), (101)", "note": "Its record lists doubts.", "r²SCAN+rVV10": -0.01, "r²SCAN": -0.081, "PBEsol": -0.013, "LDA": 0.094, "one-shot HSE06": -0.205}], "agreement": {"margin": 0.03, "all methods": {"on_each_member's_sign": {"agree": 5, "disagree": 1, "too_close_to_tell": 1}, "on_each_pair's_order": {"agree": 19, "disagree": 2}}, "r²SCAN against r²SCAN+rVV10": {"on_each_member's_sign": {"agree": 6, "disagree": 0, "too_close_to_tell": 1}, "on_each_pair's_order": {"agree": 20, "disagree": 0, "too_close_to_tell": 1}, "mean_difference": -0.006, "mean_absolute_difference_as_percent_of_the_mean_size": 4.5, "mean_absolute_difference_in_changes_between_members_as_percent_of_their_mean_size": 7.5}, "PBEsol against r²SCAN+rVV10": {"on_each_member's_sign": {"agree": 6, "disagree": 0, "too_close_to_tell": 1}, "on_each_pair's_order": {"agree": 20, "disagree": 0, "too_close_to_tell": 1}, "mean_difference": 0.091, "mean_absolute_difference_as_percent_of_the_mean_size": 11.7, "mean_absolute_difference_in_changes_between_members_as_percent_of_their_mean_size": 11.9}, "LDA against r²SCAN+rVV10": {"on_each_member's_sign": {"agree": 5, "disagree": 0, "too_close_to_tell": 2}, "on_each_pair's_order": {"agree": 20, "disagree": 0, "too_close_to_tell": 1}, "mean_difference": 0.103, "mean_absolute_difference_as_percent_of_the_mean_size": 16.6, "mean_absolute_difference_in_changes_between_members_as_percent_of_their_mean_size": 17.6}, "one-shot HSE06 against r²SCAN+rVV10": {"on_each_member's_sign": {"agree": 6, "disagree": 0, "too_close_to_tell": 1}, "on_each_pair's_order": {"agree": 19, "disagree": 1, "too_close_to_tell": 1}, "mean_difference": -0.0306, "mean_absolute_difference_as_percent_of_the_mean_size": 15.1, "mean_absolute_difference_in_changes_between_members_as_percent_of_their_mean_size": 21.3}}}, {"quantity": "the solution energy in the middle, against the dopants' and the host's own compounds, in eV for each atom of the first-named dopant", "methods_and_checks": ["Single points, in VASP unless another code is named, on r²SCAN+rVV10 structures that the learned potential PET-MAD searched, at 0 K with static nuclei. One-shot HSE06 is HSE06's energy and levels on r²SCAN+rVV10's orbitals, without self-consistency. Each member is in the lowest form that was found to keep its phase and its dopants' depth, and their sites in those needn't be alike. r²SCAN+rVV10's segregation energies, against 4 estimated from annealed surfaces (Y in ZrO2 and Al2O3, Ca in MgO and Mg in Al2O3): 143% off on average (our mark is 50%), and 3 are too large in size; 4 of 4 have the right sign. This missed our marks. Their trends across dopants, and the solution energies, are unchecked. A search with twice the effort, from another seed, found a lower form, by over 0.05 eV a cell, in 3 of 35 of the dopants' depths that keep their phase. The largest gain was 1.05 eV a cell, or 70% of their mean solution energy."], "members": [{"member": "antipolar orthorhombic (Pbca), (001)", "note": "Its record lists doubts. Both faces are grooved, as each outer plane has only half of its cations, in ridges. The layers here are equal groups of cations in order of height, so the top one is the ridge and half of the plane under it, and the second has the rest of that plane and half of the next. The middle has that one's other half, so a dopant there can lie as near a face as one in the second layer. Depths count from halfway up the ridge.", "r²SCAN+rVV10": 2.181, "r²SCAN": 2.22, "PBEsol": 2.004, "LDA": 2.043, "one-shot HSE06": 2.277}, {"member": "monoclinic (P2₁/c), (-111)", "r²SCAN+rVV10": 2.142, "r²SCAN": 2.258, "PBEsol": 1.895, "LDA": 1.755, "one-shot HSE06": 2.338}, {"member": "monoclinic (P2₁/c), (001)", "note": "Its record lists doubts.", "r²SCAN+rVV10": 1.654, "r²SCAN": 1.734, "PBEsol": 1.483, "LDA": 1.493, "one-shot HSE06": 1.839}, {"member": "monoclinic (P2₁/c), (111)", "r²SCAN+rVV10": 2.183, "r²SCAN": 2.308, "PBEsol": 1.949, "LDA": 1.835, "one-shot HSE06": 2.417}, {"member": "polar orthorhombic (Pca2₁), (001), with 2 × (OH⁻ added on the polarisation's positive face and H⁺ added on its negative one)", "note": "Its top is the polarisation's negative face.", "r²SCAN+rVV10": 1.42, "r²SCAN": 1.466, "PBEsol": 1.321, "LDA": 1.292, "one-shot HSE06": 1.594}, {"member": "polar orthorhombic (Pca2₁), (010)", "note": "Its record lists doubts.", "r²SCAN+rVV10": 1.007, "r²SCAN": 1.077, "PBEsol": 0.928, "LDA": 0.899, "one-shot HSE06": 1.208}, {"member": "polar orthorhombic (Pca2₁), (100)", "note": "The film leaves its phase with the dopants in the middle, so no value here counts from that. The undoped film may have such a lower form too, whether or not its own record has found one, so this doesn't show that the dopants cause it."}, {"member": "polar orthorhombic (Pca2₁), (111), with 1 × (OH⁻ added on the polarisation's positive face and H⁺ added on its negative one)", "note": "Its record lists doubts. Its top is the polarisation's negative face.", "r²SCAN+rVV10": 2.21, "r²SCAN": 2.282, "PBEsol": 1.956, "LDA": 1.884, "one-shot HSE06": 2.347}, {"member": "tetragonal (P4₂/nmc), (101)", "note": "Its record lists doubts.", "r²SCAN+rVV10": 0.805, "r²SCAN": 0.906, "PBEsol": 0.744, "LDA": 0.659, "one-shot HSE06": 1.067}], "agreement": {"margin": 0.03, "all methods": {"on_each_member's_sign": {"agree": 8, "disagree": 0}, "on_each_pair's_order": {"agree": 23, "disagree": 4, "too_close_to_tell": 1}}, "r²SCAN against r²SCAN+rVV10": {"on_each_member's_sign": {"agree": 8, "disagree": 0}, "on_each_pair's_order": {"agree": 23, "disagree": 1, "too_close_to_tell": 4}, "mean_difference": 0.0811, "mean_absolute_difference_as_percent_of_the_mean_size": 4.8, "mean_absolute_difference_in_changes_between_members_as_percent_of_their_mean_size": 5.7}, "PBEsol against r²SCAN+rVV10": {"on_each_member's_sign": {"agree": 8, "disagree": 0}, "on_each_pair's_order": {"agree": 25, "disagree": 0, "too_close_to_tell": 3}, "mean_difference": -0.165, "mean_absolute_difference_as_percent_of_the_mean_size": 9.7, "mean_absolute_difference_in_changes_between_members_as_percent_of_their_mean_size": 14.1}, "LDA against r²SCAN+rVV10": {"on_each_member's_sign": {"agree": 8, "disagree": 0}, "on_each_pair's_order": {"agree": 25, "disagree": 0, "too_close_to_tell": 3}, "mean_difference": -0.218, "mean_absolute_difference_as_percent_of_the_mean_size": 12.8, "mean_absolute_difference_in_changes_between_members_as_percent_of_their_mean_size": 19.6}, "one-shot HSE06 against r²SCAN+rVV10": {"on_each_member's_sign": {"agree": 8, "disagree": 0}, "on_each_pair's_order": {"agree": 23, "disagree": 1, "too_close_to_tell": 4}, "mean_difference": 0.186, "mean_absolute_difference_as_percent_of_the_mean_size": 10.9, "mean_absolute_difference_in_changes_between_members_as_percent_of_their_mean_size": 9.4}}}, {"quantity": "the solution energy in the top layer, against the dopants' and the host's own compounds, in eV for each atom of the first-named dopant", "methods_and_checks": ["Single points, in VASP unless another code is named, on r²SCAN+rVV10 structures that the learned potential PET-MAD searched, at 0 K with static nuclei. One-shot HSE06 is HSE06's energy and levels on r²SCAN+rVV10's orbitals, without self-consistency. Each member is in the lowest form that was found to keep its phase and its dopants' depth, and their sites in those needn't be alike. r²SCAN+rVV10's segregation energies, against 4 estimated from annealed surfaces (Y in ZrO2 and Al2O3, Ca in MgO and Mg in Al2O3): 143% off on average (our mark is 50%), and 3 are too large in size; 4 of 4 have the right sign. This missed our marks. Their trends across dopants, and the solution energies, are unchecked. A search with twice the effort, from another seed, found a lower form, by over 0.05 eV a cell, in 3 of 35 of the dopants' depths that keep their phase. The largest gain was 1.05 eV a cell, or 70% of their mean solution energy."], "members": [{"member": "antipolar orthorhombic (Pbca), (001)", "note": "Its record lists doubts. Both faces are grooved, as each outer plane has only half of its cations, in ridges. The layers here are equal groups of cations in order of height, so the top one is the ridge and half of the plane under it, and the second has the rest of that plane and half of the next. The middle has that one's other half, so a dopant there can lie as near a face as one in the second layer. Depths count from halfway up the ridge.", "r²SCAN+rVV10": -0.431, "r²SCAN": -0.197, "PBEsol": -0.349, "LDA": -0.626, "one-shot HSE06": -0.031}, {"member": "monoclinic (P2₁/c), (-111)", "r²SCAN+rVV10": 1.028, "r²SCAN": 1.111, "PBEsol": 1.01, "LDA": 0.935, "one-shot HSE06": 1.114}, {"member": "monoclinic (P2₁/c), (001)", "note": "Its record lists doubts.", "r²SCAN+rVV10": -0.893, "r²SCAN": -0.794, "PBEsol": -0.888, "LDA": -1.042, "one-shot HSE06": -0.786}, {"member": "monoclinic (P2₁/c), (111)", "r²SCAN+rVV10": 0.38, "r²SCAN": 0.494, "PBEsol": 0.397, "LDA": 0.219, "one-shot HSE06": 0.547}, {"member": "polar orthorhombic (Pca2₁), (001), with 2 × (OH⁻ added on the polarisation's positive face and H⁺ added on its negative one)", "note": "Its top is the polarisation's negative face.", "r²SCAN+rVV10": -0.894, "r²SCAN": -0.799, "PBEsol": -0.881, "LDA": -1.063, "one-shot HSE06": -0.772}, {"member": "polar orthorhombic (Pca2₁), (010)", "note": "Its record lists doubts.", "r²SCAN+rVV10": -0.365, "r²SCAN": -0.311, "PBEsol": -0.322, "LDA": -0.385, "one-shot HSE06": -0.289}, {"member": "polar orthorhombic (Pca2₁), (100)", "note": "The film leaves its phase with the dopants in the middle, so no value here counts from that. The undoped film may have such a lower form too, whether or not its own record has found one, so this doesn't show that the dopants cause it.", "r²SCAN+rVV10": -0.104, "r²SCAN": 0.016, "PBEsol": -0.01, "LDA": -0.044, "one-shot HSE06": 0.201}, {"member": "polar orthorhombic (Pca2₁), (111), with 1 × (OH⁻ added on the polarisation's positive face and H⁺ added on its negative one)", "note": "Its record lists doubts. Its top is the polarisation's negative face.", "r²SCAN+rVV10": 0.862, "r²SCAN": 0.951, "PBEsol": 0.727, "LDA": 0.558, "one-shot HSE06": 0.991}, {"member": "tetragonal (P4₂/nmc), (101)", "note": "Its record lists doubts.", "r²SCAN+rVV10": 0.689, "r²SCAN": 0.666, "PBEsol": 0.612, "LDA": 0.685, "one-shot HSE06": 0.616}], "agreement": {"margin": 0.03, "all methods": {"on_each_member's_sign": {"agree": 8, "disagree": 1}, "on_each_pair's_order": {"agree": 33, "disagree": 2, "too_close_to_tell": 1}}, "r²SCAN against r²SCAN+rVV10": {"on_each_member's_sign": {"agree": 8, "disagree": 0, "too_close_to_tell": 1}, "on_each_pair's_order": {"agree": 34, "disagree": 1, "too_close_to_tell": 1}, "mean_difference": 0.0961, "mean_absolute_difference_as_percent_of_the_mean_size": 16.1, "mean_absolute_difference_in_changes_between_members_as_percent_of_their_mean_size": 8.1}, "PBEsol against r²SCAN+rVV10": {"on_each_member's_sign": {"agree": 8, "disagree": 0, "too_close_to_tell": 1}, "on_each_pair's_order": {"agree": 34, "disagree": 0, "too_close_to_tell": 2}, "mean_difference": 0.00267, "mean_absolute_difference_as_percent_of_the_mean_size": 8.6, "mean_absolute_difference_in_changes_between_members_as_percent_of_their_mean_size": 9.6}, "LDA against r²SCAN+rVV10": {"on_each_member's_sign": {"agree": 9, "disagree": 0}, "on_each_pair's_order": {"agree": 34, "disagree": 1, "too_close_to_tell": 1}, "mean_difference": -0.115, "mean_absolute_difference_as_percent_of_the_mean_size": 20.5, "mean_absolute_difference_in_changes_between_members_as_percent_of_their_mean_size": 15.0}, "one-shot HSE06 against r²SCAN+rVV10": {"on_each_member's_sign": {"agree": 8, "disagree": 1}, "on_each_pair's_order": {"agree": 34, "disagree": 1, "too_close_to_tell": 1}, "mean_difference": 0.147, "mean_absolute_difference_as_percent_of_the_mean_size": 25.9, "mean_absolute_difference_in_changes_between_members_as_percent_of_their_mean_size": 17.3}}}, {"quantity": "the change in the top's vacuum level over the bottom's, with the dopants in the top layer, in eV", "methods_and_checks": [{"for": ["antipolar orthorhombic (Pbca), (001)", "monoclinic (P2₁/c), (-111)", "monoclinic (P2₁/c), (001)", "monoclinic (P2₁/c), (111)", "polar orthorhombic (Pca2₁), (010)", "polar orthorhombic (Pca2₁), (100)", "tetragonal (P4₂/nmc), (101)"], "about": "Single points, in VASP unless another code is named, on r²SCAN+rVV10 structures that the learned potential PET-MAD searched, at 0 K with static nuclei. One-shot HSE06 is HSE06's energy and levels on r²SCAN+rVV10's orbitals, without self-consistency. Each member is in the lowest form that was found to keep its phase and its dopants' depth, and their sites in those needn't be alike. It hasn't been checked against measurements. A search with twice the effort, from another seed, found a lower form, by over 0.05 eV a cell, in 3 of 35 of the dopants' depths that keep their phase. The largest gain was 1.05 eV a cell, or 70% of their mean solution energy. A doped film often has several nearly tied forms, and which is lowest can change the vacuum's step by 1 eV, or as much as its whole size."}, {"for": ["polar orthorhombic (Pca2₁), (001), with 2 × (OH⁻ added on the polarisation's positive face and H⁺ added on its negative one)", "polar orthorhombic (Pca2₁), (111), with 1 × (OH⁻ added on the polarisation's positive face and H⁺ added on its negative one)"], "about": "Single points, in VASP unless another code is named, on r²SCAN+rVV10 structures that the learned potential PET-MAD searched, at 0 K with static nuclei. One-shot HSE06 is HSE06's energy and levels on r²SCAN+rVV10's orbitals, without self-consistency. Each member is in the lowest form that was found to keep its phase and its dopants' depth, and their sites in those needn't be alike. It hasn't been checked against measurements. A search with twice the effort, from another seed, found a lower form, by over 0.05 eV a cell, in 3 of 35 of the dopants' depths that keep their phase. The largest gain was 1.05 eV a cell, or 70% of their mean solution energy. With hydrogen on the faces, the levels depend on which of several nearly tied arrangements is lowest. In 33 of our first 94 watered films with several forms, those within 0.1 eV of each other differed by over 0.5 eV in the vacuum's step, and by up to 1.9 eV, or 30% of an ionisation energy. A doped film often has several nearly tied forms, and which is lowest can change the vacuum's step by 1 eV, or as much as its whole size."}], "members": [{"member": "antipolar orthorhombic (Pbca), (001)", "note": "Its record lists doubts. Both faces are grooved, as each outer plane has only half of its cations, in ridges. The layers here are equal groups of cations in order of height, so the top one is the ridge and half of the plane under it, and the second has the rest of that plane and half of the next. The middle has that one's other half, so a dopant there can lie as near a face as one in the second layer. Depths count from halfway up the ridge.", "r²SCAN+rVV10": -1.34, "r²SCAN": -1.34, "PBEsol": -1.23, "LDA": -1.23}, {"member": "monoclinic (P2₁/c), (-111)", "r²SCAN+rVV10": 0.76, "r²SCAN": 0.77, "PBEsol": 0.71, "LDA": 0.7}, {"member": "monoclinic (P2₁/c), (001)", "note": "Its record lists doubts. "}, {"member": "monoclinic (P2₁/c), (111)", "r²SCAN+rVV10": 0.33, "r²SCAN": 0.33}, {"member": "polar orthorhombic (Pca2₁), (001), with 2 × (OH⁻ added on the polarisation's positive face and H⁺ added on its negative one)", "note": "Its top is the polarisation's negative face.", "r²SCAN+rVV10": 0.96, "r²SCAN": 0.96, "PBEsol": 0.93, "LDA": 0.95}, {"member": "polar orthorhombic (Pca2₁), (010)", "note": "Its record lists doubts.", "r²SCAN+rVV10": -0.17, "r²SCAN": -0.17, "PBEsol": -0.15, "LDA": -0.15}, {"member": "polar orthorhombic (Pca2₁), (100)", "note": "The film leaves its phase with the dopants in the middle, so no value here counts from that. The undoped film may have such a lower form too, whether or not its own record has found one, so this doesn't show that the dopants cause it.", "r²SCAN+rVV10": -0.04, "r²SCAN": -0.04, "PBEsol": -0.03, "LDA": -0.04}, {"member": "polar orthorhombic (Pca2₁), (111), with 1 × (OH⁻ added on the polarisation's positive face and H⁺ added on its negative one)", "note": "Its record lists doubts. Its top is the polarisation's negative face.", "r²SCAN+rVV10": 0.89, "r²SCAN": 0.9, "PBEsol": 0.87, "LDA": 0.88}, {"member": "tetragonal (P4₂/nmc), (101)", "note": "Its record lists doubts.", "r²SCAN+rVV10": 0.13, "r²SCAN": 0.14, "PBEsol": 0.13, "LDA": 0.12}]}, {"quantity": "the segregation energy from the middle to the bottom layer, in eV for each atom of the first-named dopant", "methods_and_checks": ["Single points, in VASP unless another code is named, on r²SCAN+rVV10 structures that the learned potential PET-MAD searched, at 0 K with static nuclei. One-shot HSE06 is HSE06's energy and levels on r²SCAN+rVV10's orbitals, without self-consistency. Each member is in the lowest form that was found to keep its phase and its dopants' depth, and their sites in those needn't be alike. r²SCAN+rVV10's segregation energies, against 4 estimated from annealed surfaces (Y in ZrO2 and Al2O3, Ca in MgO and Mg in Al2O3): 143% off on average (our mark is 50%), and 3 are too large in size; 4 of 4 have the right sign. This missed our marks. Their trends across dopants, and the solution energies, are unchecked. A search with twice the effort, from another seed, found a lower form, by over 0.05 eV a cell, in 3 of 35 of the dopants' depths that keep their phase. The largest gain was 1.05 eV a cell, or 70% of their mean solution energy."], "members": [{"member": "polar orthorhombic (Pca2₁), (001), with 2 × (OH⁻ added on the polarisation's positive face and H⁺ added on its negative one)", "note": "Its top is the polarisation's negative face.", "r²SCAN+rVV10": -1.424, "r²SCAN": -1.305, "PBEsol": -1.336, "LDA": -1.443, "one-shot HSE06": -1.247}, {"member": "polar orthorhombic (Pca2₁), (111), with 1 × (OH⁻ added on the polarisation's positive face and H⁺ added on its negative one)", "note": "Its record lists doubts. Its top is the polarisation's negative face.", "r²SCAN+rVV10": -1.465, "r²SCAN": -1.39, "PBEsol": -1.246, "LDA": -1.412, "one-shot HSE06": -1.431}], "agreement": {"margin": 0.03, "all methods": {"on_each_member's_sign": {"agree": 2, "disagree": 0}, "on_each_pair's_order": {"agree": 0, "disagree": 1}}, "r²SCAN against r²SCAN+rVV10": {"on_each_member's_sign": {"agree": 2, "disagree": 0}, "on_each_pair's_order": {"agree": 1, "disagree": 0}, "mean_difference": 0.097, "mean_absolute_difference_as_percent_of_the_mean_size": 6.7, "mean_absolute_difference_in_changes_between_members_as_percent_of_their_mean_size": 107.3}, "PBEsol against r²SCAN+rVV10": {"on_each_member's_sign": {"agree": 2, "disagree": 0}, "on_each_pair's_order": {"agree": 0, "disagree": 1}, "mean_difference": 0.153, "mean_absolute_difference_as_percent_of_the_mean_size": 10.6, "mean_absolute_difference_in_changes_between_members_as_percent_of_their_mean_size": 319.5}, "LDA against r²SCAN+rVV10": {"on_each_member's_sign": {"agree": 2, "disagree": 0}, "on_each_pair's_order": {"agree": 0, "disagree": 1}, "mean_difference": 0.017, "mean_absolute_difference_as_percent_of_the_mean_size": 2.5, "mean_absolute_difference_in_changes_between_members_as_percent_of_their_mean_size": 175.6}, "one-shot HSE06 against r²SCAN+rVV10": {"on_each_member's_sign": {"agree": 2, "disagree": 0}, "on_each_pair's_order": {"agree": 1, "disagree": 0}, "mean_difference": 0.105, "mean_absolute_difference_as_percent_of_the_mean_size": 7.3, "mean_absolute_difference_in_changes_between_members_as_percent_of_their_mean_size": 348.8}}}]}